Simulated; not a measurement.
{"title": "A matched pair for the selective deposition of HfO₂: Hf(NMe₂)₄, with no inhibitor, on W(110) and on SnO₂", "precursor": "Hf(NMe₂)₄ [tetrakis(dimethylamido)hafnium]", "series": ["Selective deposition: Hf(NMe₂)₄ [tetrakis(dimethylamido)hafnium], with no inhibitor, on two surfaces. The first is bare W(110), and the second is each member in turn"], "method": "Plane-wave PAW DFT, on periodic slabs. Learned potentials quenched any glass and proposed the poses and paths, and r²SCAN+rVV10 refined the lowest, so it gives the structures, bond lengths and charges. The other functionals' energies are single points on those structures, with hybrids only where the slab has a gap. A lower pose or path may exist, and only a few sorts of first reaction were searched.", "known_errors": "Such calculations failed our test of whether they predict a measured selectivity. A kinetic rule, which we fixed beforehand, turned their energies into a call of growth on one surface, on the other, or with no selectivity. It was right for 22 of 50 published cases (44%), where always saying “no selectivity” is right for 25. Of the 25 selective cases it got 6 and had 3 backwards, and it called 9 of the other 25 selective. Where all the functionals agreed it was right for 19 of 38. On 24 further cases it got 11, as does that same guess. This tests the slabs, the energies and that rule together, and says nothing of any one energy's accuracy. The simpler comparisons of rates that are given here weren't tested themselves, and neither they nor the methods' agreement should be read as a forecast of whether or where a film grows. Each surface is one small, ideal patch, which is taken to stay as it is. A rate is that of the most reactive site that was found, however scarce, so a face with few such sites can seem as reactive as one with many. Steps, grain boundaries, dirt, later reactions, the precursor's decomposition in the gas and the growth of nuclei are left out, so a ratio of first steps' rates isn't a film's selectivity. This method's transition states missed our check against measurements: r²SCAN+rVV10 put 18 of 19, mostly of small molecules on silicon and metals, lower against the gas than experiments do, and was off by 0.38 eV on average (76% of their mean size, or 3.7 decades in a rate at 250 °C), and rev-vdW-DF2 by 0.30 eV (59%). A second check judged r²SCAN+rVV10's mean errors by pass marks that we fixed beforehand. Its measurements are mostly of small molecules, and its desorptions mostly of weakly bound ones, near 200 K. The 55 free-energy barriers to desorption from metals were 22% off, mostly too high, which passes, but is no better than guessing one value for all (rev-vdW-DF2 was 30% off, mostly too low, and misses). Without Au and Ag r²SCAN+rVV10's error is 32%, which would miss. The 31 on bare oxides and graphite were 18% off, which passes (rev-vdW-DF2 was 29% off, and misses). The 20 prefactors of desorption were 1.5 decades off, mostly too high, which only just passes, but is no better than guessing one value for all. The 16 free-energy barriers to a first reaction on metals were 26% off, mostly too low, which misses (rev-vdW-DF2 was 26% off, mostly too low, and misses). The 14 free-energy barriers to a layer's decomposition on metals were 51% off, mostly too high, which misses, and is no better than guessing one value for all (rev-vdW-DF2 was 50% off, and misses). The worst was four times too high, in a perfect layer that left its fragments no free site, and 3 more layers gave no value. The 10 chances that a precursor reacts at a collision were 4.2 decades off, too high in 8, which misses, and is no better than guessing one value for all (rev-vdW-DF2 was 4.0 decades off, too high in 8, and misses). About half of those references are our estimates from the dose that saturates a face, whereas the calculation is for its best site. The 12 chances that H₂ or CH₄ reacts at a collision with a metal were 1.6 decades off, too high in 12, which passes (rev-vdW-DF2 was 1.0 decades off, too high in 10, and passes). The 43 full layers' densities were 27% off, which misses. On metals the outcome was right for 42 of 43 molecules that react on heating, and 18 of 27 that leave whole, which misses. Another 5 of its slowest cases hadn't ended. No rate was checked for a precursor of Mo, Ru or Hf, on a native oxide, or for any precursor on a layer.", "definitions": "Energies are electronic ones, in eV, with no zero-point term. A binding energy, a top and a reaction energy count from the surface and the molecule apart, and are negative where they lie lower. A reaction's top is its highest saddle, or what stands in for one, and its products may lie higher still. Its barrier is that top above the whole molecule's bound state, as it's given. No barrier was searched between that state and the gas or a path's start, so the desorption barrier is taken as the binding's size. A reaction's values are those of the site where its path was followed, and its product may lie lower at another. A table of the fastest reaction's rates takes each method's own fastest at each temperature. A star marks what is bound to the surface, and ·H a molecule or ligand that has taken up a hydrogen.", "rates": {"about": "Rates are by transition-state theory, from each named method's energies on r²SCAN+rVV10's structures, with a value for each temperature. The spread is the range of the methods' logarithms. rev-vdW-DF2 and optB88-vdW are close kin, so their agreement shows little. Gases are ideal, with their translation, rigid rotation, symmetry number and spin. Calculated vibrations are r²SCAN+rVV10's harmonic ones, of the whole molecule and of the surface's light atoms that it engages. A small imaginary one counts as real, and any under 50 cm⁻¹ is raised to that. Estimated vibrations come from a rule of ours, which turns a gas's rigid motions into soft vibrations and is fitted to calculated ones, so their prefactors are only typical ones. On 919 calculated states, most of them outside that fit, it misses the free energy's thermal part by 12% on average (about 13-fold in a rate at 280 °C), and by far more with bulky ligands, so it's shifted to match a like calculated state where there is one. Every site is taken to cover 0.2 nm², to match the calculated one, to ignore its neighbours and to trap each molecule that strikes it while it's empty. Desorption follows from that by detailed balance. “At once” marks a constant over kT/h, about 10¹³ s⁻¹, where this theory fails and no spread is given. A reaction's rate is how fast an unreacted site is converted for good, if that were its only reaction. A product can fall back until its by-product leaves, or until a further step uses it up, which is assumed to take a second. Only the time that a site spends unreacted is counted, so a rate can exceed that step's. A reaction with no barrier, whose product lies below the bound molecule, is taken straight from the gas, with no wait as that molecule, so its rate is an upper limit. An H atom that splits off an arriving molecule on a metal is assumed not to return. The rate includes the wait for a molecule, so it can't exceed the collisions, and methods that all reach that limit may still differ on the barrier. Tunnelling, other conformers and a weakly bound molecule's free gliding are left out, so the spread isn't the whole error. These are single steps on an ideal face, and not rates of growth.", "celsius": [150, 250, 350], "pressures_Pa": {"precursor": 10}}, "surfaces": {"W(110)": {"is": "bare W(110)", "work_function_eV": {"r²SCAN+rVV10": 4.99}}, "SnO₂": {"is": "hydroxylated rutile SnO₂(110), with 4.7 terminal OH and 4.7 bridging OH per nm²", "note": "Binding on this face changes with the number of layers. On the bare slab, split water is bound about 0.1 eV (6%) more weakly than with five or six.", "slab's_band_edges_from_the_vacuum_eV": {"r²SCAN+rVV10": {"highest_filled": -7.49, "lowest_empty": -5.2}, "HSE06-D3(BJ)": {"highest_filled": -8.39, "lowest_empty": -5.0}}}}, "precursor_on_the_clean_surfaces": {"W(110)": {"cell": "1.13 nm², 64 atoms before the gas, 3×3 k-points and 510 eV", "whole_molecule": {"held_by": "3 bonds between its Hf and the face's W and 3 bonds between its N and the face's W", "shortest_distances_Å": {"its Hf to the face's W": 2.97, "its N to the face's W": 2.3}, "its_most_stretched_bond": "Hf–N, by 7%", "bader_charge_of_the_bound_molecule_e": -0.37, "binding_energy_eV": {"r²SCAN+rVV10": -4.02, "rev-vdW-DF2": -3.41, "optB88-vdW": -3.36, "spread": "0.66 eV (16%)"}, "vibrations": "calculated", "desorption": {"log10_prefactor_per_second_at_250_C": 23.8, "log10_rate_constant_per_second": {"r²SCAN+rVV10": [-23.7, -14.6, -8.5], "rev-vdW-DF2": [-16.6, -8.8, -3.6], "optB88-vdW": [-15.9, -8.3, -3.2], "spread": [7.8, 6.3, 5.3]}}}, "fastest_reaction_by_r²SCAN+rVV10_at_250_C": {"equation": "Hf(NMe₂)₄ → C₈H₂₃HfN₄* + H*, by C–H scission", "sort": "scission of one of its C–H bonds", "lengths_at_its_top_Å": {"C–H, parting": 1.48}, "bader_charge_of_the_gas's_atoms_at_its_end_e": -1.24, "barrier_eV": {"r²SCAN+rVV10": 0.4, "rev-vdW-DF2": 0.37, "optB88-vdW": 0.44, "spread": "0.07 eV (18%)"}, "top_eV": {"r²SCAN+rVV10": -3.62, "rev-vdW-DF2": -3.04, "optB88-vdW": -2.92, "spread": "0.70 eV (19%)"}, "reaction_energy_eV": {"r²SCAN+rVV10": -4.89, "rev-vdW-DF2": -4.13, "optB88-vdW": -3.96, "spread": "0.93 eV (19%)"}, "vibrations": "calculated", "log10_prefactor_per_second_at_250_C": 13.2}, "log10_rate_of_the_fastest_reaction_per_site_per_second": {"r²SCAN+rVV10": [4.1, 4.1, 4.0], "rev-vdW-DF2": [4.1, 4.1, 4.0], "optB88-vdW": [4.1, 4.1, 4.0], "spread": [0.0, 0.0, 0.0]}, "other_reactions": [{"equation": "Hf(NMe₂)₄ → Hf(NMe₂)₃* + NMe₂*", "doubts": ["Some of these results are doubtful; see the notes after them."], "r²SCAN+rVV10": {"top_eV": -3.58, "reaction_energy_eV": -4.24}, "notes_on_the_results": {"doubts": ["At 250 °C its product mostly falls back.", "One of its bonds parts where no saddle was located, so its saddle is that of another stage."]}}]}}, "comparison": {"about": "These are calculated steps on ideal slabs, and no forecast of whether or where a film grows, even where the methods agree. A rule that we built on such steps called 22 of 50 published cases of selective deposition rightly (44%), where always saying “no selectivity” gets 25. What follows comes from the same states as the rates above. The precursor's uptake is how often an empty site gains it for at least a second. Where the bound molecule stays that long, every collision is assumed to count, less any that a calculated saddle before that state turns back. Otherwise it's the collisions times the chance of its likeliest reaction that leaves its central atom there. It has a range where a product can fall back or carry that atom off, or where the whole molecule, if it ignored its neighbours, would fill most sites but leaves within a second, as the further step that uses that state up takes a second or no time. Where r²SCAN+rVV10 has a by-product leave within that second, its calculated exit is the further step, and gives no range.", "log10_of_the_precursor's_uptake_on_W(110)_over_that_on_SnO₂": {"r²SCAN+rVV10": [0.0, 0.0, 0.0], "rev-vdW-DF2": [0.0, 0.0, 0.0], "optB88-vdW": [0.0, 0.0, 0.0], "spread": [0.0, 0.0, 0.0]}, "at_250_C": "By r²SCAN+rVV10, on W(110) the precursor binds by 4.0 eV and stays, and is assumed to be taken up at every collision, which is an upper limit, as any barrier on its way in is left out. On SnO₂ the precursor is taken up by reacting (O–H* + Hf(NMe₂)₄ → O–Hf(NMe₂)₃* + HNMe₂), at about 10^4 s⁻¹. On SnO₂ DFT didn't search for a barrier on the way to that path's start, so the rate may be too high. Its calculated uptake is within tenfold on the two by all 3 methods. It's over 1 s⁻¹ on both by all 3 methods."}, "run_times": {"about": "Measured hours of all the calculations that this pair draws on, most of which other records share. A card is a GPU.", "programs": ["dft", "dft", "PET-MAD-S 1.6.0", "simple-dftd3 1.7"], "r²SCAN+rVV10": {"core_hours": 563.32}, "rev-vdW-DF2": {"core_hours": 29.15}, "optB88-vdW": {"core_hours": 18.56}, "HSE06-D3(BJ)": {"core_hours": 19.05, "card_hours": 0.01}, "searches, and other runs": {"core_hours": 122.3, "card_hours": 0.07}}}